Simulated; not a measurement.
{"series": "O K edges: perfect cells of amorphous Ga–Zn oxide (Ga:Zn = 1:5)", "what_changes": "the cell, or the atom", "about": "These values are gathered from the members' own records, and the series may have further members that aren't given here. A pair of members is compared in the methods that have both. The methods disagree on it if two put it in opposite orders, each by more than any stated margin, and it's otherwise too close to tell if one is within that margin. Signs are counted likewise. A percentage is null where the mean size is within the margin. Agreement between methods doesn't show that they're right.", "quantities": [{"quantity": "the edge of an O drawn at random, in eV", "methods_and_checks": ["Plane-wave PAW DFT in VASP 6.6.1, with the potentials In_d, Ga_d_GW, Zn, O and H, at 450 eV, in a periodic amorphous cell of about 72 metal atoms, made self-consistent at the one k-point (¼, ¼, ¼). Each run begins with a rough one in PBEsol, which in a charged cell gives a BRMIX warning, as it starts from neutral atoms. Every run is a single point at a structure that r²SCAN relaxed in our DFT code, in a cell that a learned potential had quenched. The O K edge is the absorption of X-rays by one O's 1s electron, in the dipole approximation, as the mean of three polarisations. The cell is made self-consistent, without spin, with a whole 1s electron or half of one taken from that O and from the cell, in the meta-GGA r²SCAN or LAK. With that density held, the empty levels are found at four special k-points. A line's energy is its level, plus the cost in total energy of the whole hole in the same functional, plus one constant for each method, which puts crystalline ZnO's highest peak at 537.6 eV, the median of seven published spectra, which span 1.1 eV. Lines are Gaussians, 1 eV wide at half height, and there are no vibrations or excitations of a second electron. Everything is for 528 to 548 eV. The edge is where the cross-section first reaches 0.25 Mb, the mean energy is weighted by it, and a peak is a maximum that stands out by 3% of the highest. An initial-state shift is the depth of r²SCAN's 1s level with no hole, less the mean in the perfect cell. The O were drawn at random. In, Ga and Zn count as bonded to O within 2.65, 2.35 and 2.5 Å, and to H within 2.45, 2.2 and 2.25, and H to O within 1.3. At three sites in r²SCAN with a whole hole, a 3×3×3 mesh in place of the four k-points changed the cross-section by 1% on average, and moved the edge and peaks by at most 0.1 eV, though a faint peak can come or go. No larger cell was tried, and no second code has repeated a spectrum. Six measured peaks of crystalline β-Ga₂O₃, In₂O₃ and Mg(OH)₂ were compared with our nearest ones. On the scale that we had fixed beforehand, from the highest peaks of ZnO and MgO, r²SCAN's with a whole hole were 1.0 eV off on average, or 30% of the peaks' spacing, which misses our bar of 15%. That matched different peaks of MgO, so after seeing the spectra we set the scale here on ZnO alone. On it the miss is 0.5 eV (15%) with a whole hole in either functional, which is no fresh test. Half a hole does as well on the oxides, but gives no separate first peak in the hydroxide. The heights weren't checked, and we found no measured spectrum of a film like these or of a defect."], "members": [{"member": "cell 1, O 114 (GaZn3)", "r²SCAN, whole hole": 532.35, "r²SCAN, half a hole": 532.24, "LAK, whole hole": 532.23}, {"member": "cell 1, O 121 (GaZn3)", "r²SCAN, whole hole": 532.65, "r²SCAN, half a hole": 532.57, "LAK, whole hole": 532.62}, {"member": "cell 1, O 123 (GaZn3)", "r²SCAN, whole hole": 532.4, "r²SCAN, half a hole": 532.26, "LAK, whole hole": 532.32}, {"member": "cell 1, O 126 (GaZn3)", "r²SCAN, whole hole": 532.32, "r²SCAN, half a hole": 532.21, "LAK, whole hole": 532.22}, {"member": "cell 1, O 130 (GaZn3)", "r²SCAN, whole hole": 532.28, "r²SCAN, half a hole": 532.14, "LAK, whole hole": 532.21}, {"member": "cell 1, O 75 (Ga2Zn)", "r²SCAN, whole hole": 532.45, "r²SCAN, half a hole": 532.53, "LAK, whole hole": 532.35}, {"member": "cell 1, O 86 (Ga2Zn)", "r²SCAN, whole hole": 532.82, "r²SCAN, half a hole": 532.94, "LAK, whole hole": 532.76}, {"member": "cell 1, O 92 (GaZn3)", "r²SCAN, whole hole": 532.35, "r²SCAN, half a hole": 532.31, "LAK, whole hole": 532.17}, {"member": "cell 2, O 112 (Zn4)", "r²SCAN, whole hole": 531.66, "r²SCAN, half a hole": 531.51, "LAK, whole hole": 531.6}, {"member": "cell 2, O 117 (Zn4)", "r²SCAN, whole hole": 532.43, "r²SCAN, half a hole": 532.38, "LAK, whole hole": 532.33}, {"member": "cell 2, O 124 (Zn4)", "r²SCAN, whole hole": 531.9, "r²SCAN, half a hole": 531.74, "LAK, whole hole": 531.69}, {"member": "cell 2, O 137 (GaZn2)", "r²SCAN, whole hole": 532.05, "r²SCAN, half a hole": 531.9, "LAK, whole hole": 531.87}, {"member": "cell 2, O 148 (Zn4)", "r²SCAN, whole hole": 532.32, "r²SCAN, half a hole": 532.2, "LAK, whole hole": 532.22}, {"member": "cell 2, O 72 (GaZn2)", "r²SCAN, whole hole": 532.28, "r²SCAN, half a hole": 532.19, "LAK, whole hole": 532.21}, {"member": "cell 2, O 75 (GaZn3)", "r²SCAN, whole hole": 532.41, "r²SCAN, half a hole": 532.23, "LAK, whole hole": 532.35}, {"member": "cell 2, O 91 (GaZn3)", "r²SCAN, whole hole": 532.51, "r²SCAN, half a hole": 532.37, "LAK, whole hole": 532.38}, {"member": "cell 3, O 119 (GaZn2)", "r²SCAN, whole hole": 532.09, "r²SCAN, half a hole": 532.12, "LAK, whole hole": 531.95}, {"member": "cell 3, O 124 (GaZn3)", "r²SCAN, whole hole": 532.59, "r²SCAN, half a hole": 532.53, "LAK, whole hole": 532.52}, {"member": "cell 3, O 135 (GaZn3)", "r²SCAN, whole hole": 532.2, "r²SCAN, half a hole": 532.1, "LAK, whole hole": 531.99}, {"member": "cell 3, O 137 (GaZn3)", "r²SCAN, whole hole": 532.17, "r²SCAN, half a hole": 532.02, "LAK, whole hole": 532.09}, {"member": "cell 3, O 76 (GaZn3)", "r²SCAN, whole hole": 532.55, "r²SCAN, half a hole": 532.44, "LAK, whole hole": 532.44}, {"member": "cell 3, O 79 (GaZn3)", "r²SCAN, whole hole": 532.48, "r²SCAN, half a hole": 532.47, "LAK, whole hole": 532.41}, {"member": "cell 3, O 85 (GaZn2)", "r²SCAN, whole hole": 532.42, "r²SCAN, half a hole": 532.5, "LAK, whole hole": 532.32}, {"member": "cell 3, O 86 (Zn4)", "r²SCAN, whole hole": 532.03, "r²SCAN, half a hole": 531.96, "LAK, whole hole": 531.9}, {"member": "cell 4, O 109 (GaZn2)", "r²SCAN, whole hole": 532.07, "r²SCAN, half a hole": 532.06, "LAK, whole hole": 531.94}, {"member": "cell 4, O 113 (GaZn3)", "r²SCAN, whole hole": 532.42, "r²SCAN, half a hole": 532.31, "LAK, whole hole": 532.21}, {"member": "cell 4, O 121 (Zn4)", "r²SCAN, whole hole": 532.28, "r²SCAN, half a hole": 532.18, "LAK, whole hole": 532.23}, {"member": "cell 4, O 126 (GaZn2)", "r²SCAN, whole hole": 532.21, "r²SCAN, half a hole": 532.16, "LAK, whole hole": 532.09}, {"member": "cell 4, O 138 (Zn4)", "r²SCAN, whole hole": 532.23, "r²SCAN, half a hole": 532.05, "LAK, whole hole": 532.14}, {"member": "cell 4, O 142 (Zn4)", "r²SCAN, whole hole": 532.13, "r²SCAN, half a hole": 531.97, "LAK, whole hole": 531.96}, {"member": "cell 4, O 145 (Zn4)", "r²SCAN, whole hole": 532.02, "r²SCAN, half a hole": 531.84, "LAK, whole hole": 531.79}, {"member": "cell 4, O 83 (Zn4)", "r²SCAN, whole hole": 532.11, "r²SCAN, half a hole": 531.89, "LAK, whole hole": 532.02}, {"member": "cell 5, O 120 (Ga2Zn)", "r²SCAN, whole hole": 532.23, "r²SCAN, half a hole": 532.3, "LAK, whole hole": 532.15}, {"member": "cell 5, O 143 (Zn4)", "r²SCAN, whole hole": 532.04, "r²SCAN, half a hole": 531.96, "LAK, whole hole": 531.91}, {"member": "cell 5, O 146 (GaZn3)", "r²SCAN, whole hole": 532.81, "r²SCAN, half a hole": 532.78, "LAK, whole hole": 532.69}, {"member": "cell 5, O 149 (GaZn3)", "r²SCAN, whole hole": 532.66, "r²SCAN, half a hole": 532.7, "LAK, whole hole": 532.56}, {"member": "cell 5, O 86 (Zn4)", "r²SCAN, whole hole": 532.18, "r²SCAN, half a hole": 532.0, "LAK, whole hole": 532.0}, {"member": "cell 5, O 93 (GaZn3)", "r²SCAN, whole hole": 532.74, "r²SCAN, half a hole": 532.69, "LAK, whole hole": 532.66}, {"member": "cell 5, O 94 (Zn4)", "r²SCAN, whole hole": 531.86, "r²SCAN, half a hole": 531.69, "LAK, whole hole": 531.68}, {"member": "cell 5, O 96 (GaZn3)", "r²SCAN, whole hole": 532.22, "r²SCAN, half a hole": 532.18, "LAK, whole hole": 532.09}, {"member": "cell 6, O 118 (Ga2Zn2)", "r²SCAN, whole hole": 532.86, "r²SCAN, half a hole": 532.86, "LAK, whole hole": 532.79}, {"member": "cell 6, O 119 (Zn4)", "r²SCAN, whole hole": 532.18, "r²SCAN, half a hole": 532.0, "LAK, whole hole": 532.03}, {"member": "cell 6, O 122 (GaZn3)", "r²SCAN, whole hole": 532.02, "r²SCAN, half a hole": 531.9, "LAK, whole hole": 531.95}, {"member": "cell 6, O 74 (Zn4)", "r²SCAN, whole hole": 532.47, "r²SCAN, half a hole": 532.26, "LAK, whole hole": 532.36}, {"member": "cell 6, O 89 (Zn4)", "r²SCAN, whole hole": 531.95, "r²SCAN, half a hole": 531.82, "LAK, whole hole": 531.8}, {"member": "cell 6, O 90 (GaZn3)", "r²SCAN, whole hole": 532.39, "r²SCAN, half a hole": 532.31, "LAK, whole hole": 532.3}, {"member": "cell 6, O 95 (Zn4)", "r²SCAN, whole hole": 532.38, "r²SCAN, half a hole": 532.26, "LAK, whole hole": 532.27}, {"member": "cell 6, O 97 (Zn4)", "r²SCAN, whole hole": 532.15, "r²SCAN, half a hole": 531.93, "LAK, whole hole": 532.05}, {"member": "cell 7, O 110 (GaZn3)", "r²SCAN, whole hole": 532.94, "r²SCAN, half a hole": 532.82, "LAK, whole hole": 532.87}, {"member": "cell 7, O 127 (Zn4)", "r²SCAN, whole hole": 532.1, "r²SCAN, half a hole": 531.86, "LAK, whole hole": 532.03}, {"member": "cell 7, O 128 (Zn4)", "r²SCAN, whole hole": 532.49, "r²SCAN, half a hole": 532.33, "LAK, whole hole": 532.43}, {"member": "cell 7, O 72 (Zn4)", "r²SCAN, whole hole": 532.13, "r²SCAN, half a hole": 531.97, "LAK, whole hole": 532.05}, {"member": "cell 7, O 75 (Zn4)", "r²SCAN, whole hole": 531.71, "r²SCAN, half a hole": 531.63, "LAK, whole hole": 531.57}, {"member": "cell 7, O 79 (Zn4)", "r²SCAN, whole hole": 531.44, "r²SCAN, half a hole": 531.26, "LAK, whole hole": 531.35}, {"member": "cell 7, O 81 (GaZn3)", "r²SCAN, whole hole": 532.05, "r²SCAN, half a hole": 531.96, "LAK, whole hole": 531.91}, {"member": "cell 7, O 89 (Zn4)", "r²SCAN, whole hole": 532.28, "r²SCAN, half a hole": 532.16, "LAK, whole hole": 532.11}], "agreement": {"margin": 0.1, "all methods": {"on_each_member's_sign": {"agree": 56, "disagree": 0}, "on_each_pair's_order": {"agree": 1090, "disagree": 3, "too_close_to_tell": 447}}, "r²SCAN, half a hole against r²SCAN, whole hole": {"on_each_member's_sign": {"agree": 56, "disagree": 0}, "on_each_pair's_order": {"agree": 1122, "disagree": 1, "too_close_to_tell": 417}, "mean_difference": -0.0984, "mean_absolute_difference_as_percent_of_the_mean_size": 0.0, "mean_absolute_difference_in_changes_between_members_as_percent_of_their_mean_size": 27.4}, "LAK, whole hole against r²SCAN, whole hole": {"on_each_member's_sign": {"agree": 56, "disagree": 0}, "on_each_pair's_order": {"agree": 1169, "disagree": 0, "too_close_to_tell": 371}, "mean_difference": -0.113, "mean_absolute_difference_as_percent_of_the_mean_size": 0.0, "mean_absolute_difference_in_changes_between_members_as_percent_of_their_mean_size": 15.8}}}, {"quantity": "the mean energy of an O drawn at random, in eV", "methods_and_checks": ["Plane-wave PAW DFT in VASP 6.6.1, with the potentials In_d, Ga_d_GW, Zn, O and H, at 450 eV, in a periodic amorphous cell of about 72 metal atoms, made self-consistent at the one k-point (¼, ¼, ¼). Each run begins with a rough one in PBEsol, which in a charged cell gives a BRMIX warning, as it starts from neutral atoms. Every run is a single point at a structure that r²SCAN relaxed in our DFT code, in a cell that a learned potential had quenched. The O K edge is the absorption of X-rays by one O's 1s electron, in the dipole approximation, as the mean of three polarisations. The cell is made self-consistent, without spin, with a whole 1s electron or half of one taken from that O and from the cell, in the meta-GGA r²SCAN or LAK. With that density held, the empty levels are found at four special k-points. A line's energy is its level, plus the cost in total energy of the whole hole in the same functional, plus one constant for each method, which puts crystalline ZnO's highest peak at 537.6 eV, the median of seven published spectra, which span 1.1 eV. Lines are Gaussians, 1 eV wide at half height, and there are no vibrations or excitations of a second electron. Everything is for 528 to 548 eV. The edge is where the cross-section first reaches 0.25 Mb, the mean energy is weighted by it, and a peak is a maximum that stands out by 3% of the highest. An initial-state shift is the depth of r²SCAN's 1s level with no hole, less the mean in the perfect cell. The O were drawn at random. In, Ga and Zn count as bonded to O within 2.65, 2.35 and 2.5 Å, and to H within 2.45, 2.2 and 2.25, and H to O within 1.3. At three sites in r²SCAN with a whole hole, a 3×3×3 mesh in place of the four k-points changed the cross-section by 1% on average, and moved the edge and peaks by at most 0.1 eV, though a faint peak can come or go. No larger cell was tried, and no second code has repeated a spectrum. Six measured peaks of crystalline β-Ga₂O₃, In₂O₃ and Mg(OH)₂ were compared with our nearest ones. On the scale that we had fixed beforehand, from the highest peaks of ZnO and MgO, r²SCAN's with a whole hole were 1.0 eV off on average, or 30% of the peaks' spacing, which misses our bar of 15%. That matched different peaks of MgO, so after seeing the spectra we set the scale here on ZnO alone. On it the miss is 0.5 eV (15%) with a whole hole in either functional, which is no fresh test. Half a hole does as well on the oxides, but gives no separate first peak in the hydroxide. The heights weren't checked, and we found no measured spectrum of a film like these or of a defect."], "members": [{"member": "cell 1, O 114 (GaZn3)", "r²SCAN, whole hole": 538.44, "r²SCAN, half a hole": 538.79, "LAK, whole hole": 538.39}, {"member": "cell 1, O 121 (GaZn3)", "r²SCAN, whole hole": 538.37, "r²SCAN, half a hole": 538.75, "LAK, whole hole": 538.34}, {"member": "cell 1, O 123 (GaZn3)", "r²SCAN, whole hole": 538.48, "r²SCAN, half a hole": 538.73, "LAK, whole hole": 538.42}, {"member": "cell 1, O 126 (GaZn3)", "r²SCAN, whole hole": 538.43, "r²SCAN, half a hole": 538.77, "LAK, whole hole": 538.39}, {"member": "cell 1, O 130 (GaZn3)", "r²SCAN, whole hole": 538.64, "r²SCAN, half a hole": 538.99, "LAK, whole hole": 538.6}, {"member": "cell 1, O 75 (Ga2Zn)", "r²SCAN, whole hole": 538.97, "r²SCAN, half a hole": 539.4, "LAK, whole hole": 538.9}, {"member": "cell 1, O 86 (Ga2Zn)", "r²SCAN, whole hole": 538.76, "r²SCAN, half a hole": 539.26, "LAK, whole hole": 538.72}, {"member": "cell 1, O 92 (GaZn3)", "r²SCAN, whole hole": 538.82, "r²SCAN, half a hole": 539.12, "LAK, whole hole": 538.76}, {"member": "cell 2, O 112 (Zn4)", "r²SCAN, whole hole": 538.39, "r²SCAN, half a hole": 538.58, "LAK, whole hole": 538.34}, {"member": "cell 2, O 117 (Zn4)", "r²SCAN, whole hole": 538.43, "r²SCAN, half a hole": 538.72, "LAK, whole hole": 538.35}, {"member": "cell 2, O 124 (Zn4)", "r²SCAN, whole hole": 538.43, "r²SCAN, half a hole": 538.61, "LAK, whole hole": 538.33}, {"member": "cell 2, O 137 (GaZn2)", "r²SCAN, whole hole": 538.76, "r²SCAN, half a hole": 539.06, "LAK, whole hole": 538.67}, {"member": "cell 2, O 148 (Zn4)", "r²SCAN, whole hole": 538.31, "r²SCAN, half a hole": 538.54, "LAK, whole hole": 538.26}, {"member": "cell 2, O 72 (GaZn2)", "r²SCAN, whole hole": 538.86, "r²SCAN, half a hole": 539.16, "LAK, whole hole": 538.81}, {"member": "cell 2, O 75 (GaZn3)", "r²SCAN, whole hole": 539.03, "r²SCAN, half a hole": 539.4, "LAK, whole hole": 539.0}, {"member": "cell 2, O 91 (GaZn3)", "r²SCAN, whole hole": 538.96, "r²SCAN, half a hole": 539.32, "LAK, whole hole": 538.88}, {"member": "cell 3, O 119 (GaZn2)", "r²SCAN, whole hole": 538.57, "r²SCAN, half a hole": 538.96, "LAK, whole hole": 538.5}, {"member": "cell 3, O 124 (GaZn3)", "r²SCAN, whole hole": 539.12, "r²SCAN, half a hole": 539.5, "LAK, whole hole": 539.1}, {"member": "cell 3, O 135 (GaZn3)", "r²SCAN, whole hole": 538.66, "r²SCAN, half a hole": 538.91, "LAK, whole hole": 538.56}, {"member": "cell 3, O 137 (GaZn3)", "r²SCAN, whole hole": 538.2, "r²SCAN, half a hole": 538.47, "LAK, whole hole": 538.16}, {"member": "cell 3, O 76 (GaZn3)", "r²SCAN, whole hole": 538.58, "r²SCAN, half a hole": 538.87, "LAK, whole hole": 538.5}, {"member": "cell 3, O 79 (GaZn3)", "r²SCAN, whole hole": 538.78, "r²SCAN, half a hole": 539.16, "LAK, whole hole": 538.75}, {"member": "cell 3, O 85 (GaZn2)", "r²SCAN, whole hole": 538.81, "r²SCAN, half a hole": 539.2, "LAK, whole hole": 538.73}, {"member": "cell 3, O 86 (Zn4)", "r²SCAN, whole hole": 538.52, "r²SCAN, half a hole": 538.77, "LAK, whole hole": 538.46}, {"member": "cell 4, O 109 (GaZn2)", "r²SCAN, whole hole": 538.52, "r²SCAN, half a hole": 538.83, "LAK, whole hole": 538.42}, {"member": "cell 4, O 113 (GaZn3)", "r²SCAN, whole hole": 538.43, "r²SCAN, half a hole": 538.73, "LAK, whole hole": 538.36}, {"member": "cell 4, O 121 (Zn4)", "r²SCAN, whole hole": 538.35, "r²SCAN, half a hole": 538.64, "LAK, whole hole": 538.29}, {"member": "cell 4, O 126 (GaZn2)", "r²SCAN, whole hole": 538.7, "r²SCAN, half a hole": 539.04, "LAK, whole hole": 538.62}, {"member": "cell 4, O 138 (Zn4)", "r²SCAN, whole hole": 538.7, "r²SCAN, half a hole": 538.94, "LAK, whole hole": 538.63}, {"member": "cell 4, O 142 (Zn4)", "r²SCAN, whole hole": 538.27, "r²SCAN, half a hole": 538.49, "LAK, whole hole": 538.17}, {"member": "cell 4, O 145 (Zn4)", "r²SCAN, whole hole": 538.67, "r²SCAN, half a hole": 538.96, "LAK, whole hole": 538.58}, {"member": "cell 4, O 83 (Zn4)", "r²SCAN, whole hole": 538.35, "r²SCAN, half a hole": 538.54, "LAK, whole hole": 538.3}, {"member": "cell 5, O 120 (Ga2Zn)", "r²SCAN, whole hole": 538.93, "r²SCAN, half a hole": 539.31, "LAK, whole hole": 538.87}, {"member": "cell 5, O 143 (Zn4)", "r²SCAN, whole hole": 538.65, "r²SCAN, half a hole": 538.85, "LAK, whole hole": 538.57}, {"member": "cell 5, O 146 (GaZn3)", "r²SCAN, whole hole": 538.69, "r²SCAN, half a hole": 539.1, "LAK, whole hole": 538.64}, {"member": "cell 5, O 149 (GaZn3)", "r²SCAN, whole hole": 538.59, "r²SCAN, half a hole": 539.02, "LAK, whole hole": 538.53}, {"member": "cell 5, O 86 (Zn4)", "r²SCAN, whole hole": 538.59, "r²SCAN, half a hole": 538.95, "LAK, whole hole": 538.5}, {"member": "cell 5, O 93 (GaZn3)", "r²SCAN, whole hole": 538.71, "r²SCAN, half a hole": 539.1, "LAK, whole hole": 538.67}, {"member": "cell 5, O 94 (Zn4)", "r²SCAN, whole hole": 538.55, "r²SCAN, half a hole": 538.8, "LAK, whole hole": 538.5}, {"member": "cell 5, O 96 (GaZn3)", "r²SCAN, whole hole": 538.5, "r²SCAN, half a hole": 538.83, "LAK, whole hole": 538.45}, {"member": "cell 6, O 118 (Ga2Zn2)", "r²SCAN, whole hole": 538.76, "r²SCAN, half a hole": 539.08, "LAK, whole hole": 538.73}, {"member": "cell 6, O 119 (Zn4)", "r²SCAN, whole hole": 538.76, "r²SCAN, half a hole": 539.06, "LAK, whole hole": 538.68}, {"member": "cell 6, O 122 (GaZn3)", "r²SCAN, whole hole": 538.25, "r²SCAN, half a hole": 538.44, "LAK, whole hole": 538.21}, {"member": "cell 6, O 74 (Zn4)", "r²SCAN, whole hole": 538.42, "r²SCAN, half a hole": 538.73, "LAK, whole hole": 538.36}, {"member": "cell 6, O 89 (Zn4)", "r²SCAN, whole hole": 538.6, "r²SCAN, half a hole": 538.84, "LAK, whole hole": 538.53}, {"member": "cell 6, O 90 (GaZn3)", "r²SCAN, whole hole": 538.6, "r²SCAN, half a hole": 538.9, "LAK, whole hole": 538.55}, {"member": "cell 6, O 95 (Zn4)", "r²SCAN, whole hole": 538.45, "r²SCAN, half a hole": 538.71, "LAK, whole hole": 538.36}, {"member": "cell 6, O 97 (Zn4)", "r²SCAN, whole hole": 538.51, "r²SCAN, half a hole": 538.65, "LAK, whole hole": 538.43}, {"member": "cell 7, O 110 (GaZn3)", "r²SCAN, whole hole": 538.67, "r²SCAN, half a hole": 539.07, "LAK, whole hole": 538.62}, {"member": "cell 7, O 127 (Zn4)", "r²SCAN, whole hole": 538.82, "r²SCAN, half a hole": 539.1, "LAK, whole hole": 538.76}, {"member": "cell 7, O 128 (Zn4)", "r²SCAN, whole hole": 538.57, "r²SCAN, half a hole": 538.93, "LAK, whole hole": 538.5}, {"member": "cell 7, O 72 (Zn4)", "r²SCAN, whole hole": 539.1, "r²SCAN, half a hole": 539.38, "LAK, whole hole": 539.06}, {"member": "cell 7, O 75 (Zn4)", "r²SCAN, whole hole": 538.92, "r²SCAN, half a hole": 539.15, "LAK, whole hole": 538.86}, {"member": "cell 7, O 79 (Zn4)", "r²SCAN, whole hole": 538.28, "r²SCAN, half a hole": 538.36, "LAK, whole hole": 538.24}, {"member": "cell 7, O 81 (GaZn3)", "r²SCAN, whole hole": 538.61, "r²SCAN, half a hole": 538.91, "LAK, whole hole": 538.54}, {"member": "cell 7, O 89 (Zn4)", "r²SCAN, whole hole": 538.58, "r²SCAN, half a hole": 538.86, "LAK, whole hole": 538.5}], "agreement": {"margin": 0.1, "all methods": {"on_each_member's_sign": {"agree": 56, "disagree": 0}, "on_each_pair's_order": {"agree": 1051, "disagree": 1, "too_close_to_tell": 488}}, "r²SCAN, half a hole against r²SCAN, whole hole": {"on_each_member's_sign": {"agree": 56, "disagree": 0}, "on_each_pair's_order": {"agree": 1065, "disagree": 1, "too_close_to_tell": 474}, "mean_difference": 0.302, "mean_absolute_difference_as_percent_of_the_mean_size": 0.1, "mean_absolute_difference_in_changes_between_members_as_percent_of_their_mean_size": 35.7}, "LAK, whole hole against r²SCAN, whole hole": {"on_each_member's_sign": {"agree": 56, "disagree": 0}, "on_each_pair's_order": {"agree": 1119, "disagree": 0, "too_close_to_tell": 421}, "mean_difference": -0.062, "mean_absolute_difference_as_percent_of_the_mean_size": 0.0, "mean_absolute_difference_in_changes_between_members_as_percent_of_their_mean_size": 9.5}}}]}